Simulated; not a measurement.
{"formula": "SrPdGe2", "space_group": "Cmcm", "property": "plasma frequency and Fermi velocity", "method": {"name": "r²SCAN", "program": "The DFT code and BoltzTraP2 26.3.1", "known_error": "In our tests on 28 metals, its plasma frequencies missed the measured ones by 13% in the median and were mostly too high, most of all in the magnets Fe and FeSn, at 1.7 and 2.6 times the measured."}, "notes": ["BoltzTraP2 interpolated the bands from 513 irreducible k-points. The sums over the Fermi surface are at 300 K, without spin–orbit coupling. The plasma frequency is Drude's, unscreened. All electrons are taken to have one mean free path λ, which isn't calculated. Correlations that make electrons heavier are left out."], "structure": {"cell": {"a": 4.518, "b": 18.153, "c": 4.239}, "sites": [["Sr", "4c", 0, 0.1071, 0.25], ["Pd", "4c", 0, 0.3229, 0.25], ["Ge", "4c", 0, 0.4609, 0.25], ["Ge", "4c", 0, 0.7513, 0.25]], "relaxed_in": "r²SCAN", "starting_structure": "a calculated one from the Alexandria database"}, "values": {"plasma_frequency_eV": 4.86, "rms_fermi_velocity_1e5_m_per_s": 6.69, "resistivity_times_mean_free_path_1e-16_ohm_m2": 14.5, "lowest_plasma_frequency_eV": 3.14, "highest_plasma_frequency_eV": 5.92, "resistivity_times_mean_free_path_along_best_axis_1e-16_ohm_m2": 9.73, "resistivity_times_mean_free_path_along_worst_axis_1e-16_ohm_m2": 30.9}, "ground_state": {"method": "r²SCAN", "program": "dft", "energy_above_hull_meV_per_atom": 18, "magnetic_order": "none"}, "notes_on_the_results": {"notes": ["The plasma frequency is 5.92 eV along c, 5.11 along a and 3.14 along b, with a root mean square of 4.86. On their own k-mesh, these sums have 0.44 states per eV and atom at the Fermi level.", "The resistivity times λ is 9.73 × 10⁻¹⁶ Ω m² along c, 13.9 along a and 30.9 along b, with a harmonic mean of 14.5."]}, "run_times": {"this_property": ["r²SCAN single point with band energies (8 atoms, 270 k-points, bands at 85 k-points): 23 s on 4 vCPUs (AMD EPYC).", "r²SCAN single point with band energies, 4 runs (8 atoms, 270 k-points): from 10 s (bands at 216 k-points) to 15 s (bands at 320 k-points) on 16 vCPUs (AMD EPYC), summing to 52 s.", "BoltzTraP2, band interpolation and Boltzmann transport, 3 runs (8 atoms, 5 bands): from 6 s (85 irreducible k-points) to 8 s (513 irreducible k-points) on 4 vCPUs (AMD EPYC), summing to 20 s.", "Together these used 17 vCPU-minutes."]}}